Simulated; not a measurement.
{"formula": "Ca4NiO6", "space_group": "R-3c", "property": "surface energy and band edges", "of": {"face": "(0 1 -1 2)", "termination": "half a plane of Ca, with O at 0.66 Å beneath it as cut"}, "method": {"name": "r²SCAN+U (U = 2.4 eV on Ni) on a slab, with HSE06 for the band edges that are marked so", "program": "dft", "known_error": "In our tests on ten faces, ionisation energies were on average 0.4 eV off in HSE06 and 0.8 in r²SCAN, and up to 1.1 and 1.7 too low (MgO), and seven faces' affinities 0.3 and 0.4 eV off on average, and up to 0.9 and 1.2; the surface energy is untested. No slab in those tests had a U."}, "notes": ["The band edges are the crystal's own, and leave out the face's states in the gap.", "The cut leaves half of one plane on each side, and a face that ends in a whole plane can have very different values.", "The cut breaks 30.8 Ca–O (2.28 to 2.57 Å) bonds per nm², for the two new faces together.", "With a U, the d or f electrons at a face may have several states, and no other was sought.", "The slab is bare and stoichiometric. A learned potential (PET-OMat) chose its cut and starting positions, from which r²SCAN+U relaxed it, with its middle held. A reconstruction may have been missed.", "The remaining notes are on the crystal's structure and ground state.", "In a compound of low-spin Fe, Co or Ni without moments, the gap in r²SCAN+U can be too wide as well as too narrow."], "caution": "Some of these results are doubtful; see the notes after them.", "structure": {"cell": {"a": 9.094, "c": 11.077}, "sites": [["Ca", "6a", 0, 0, 0.25], ["Ca", "18e", 0.3715, 0, 0.25], ["Ni", "6b", 0, 0, 0], ["O", "36f", 0.0297, 0.1847, 0.4005]], "relaxed_in": "r²SCAN+U (U = 2.4 eV on Ni)", "starting_structure": "a guess, made by putting other elements into another crystal's structure, and relaxing or resizing it with learned potentials", "slab": {"atoms": 110, "thickness_A": 22.7, "surface_cell": {"a": 6.42, "b": 9.09, "gamma": 90.0}}}, "values": {"surface_energy_J_per_m2": 1.58, "ionisation_energy_eV": 2.93, "electron_affinity_eV": 1.05, "ionisation_energy_hse06_eV": 3.51, "electron_affinity_hse06_eV": 0.48, "gap_at_face_eV": 1.62, "empty_surface_states_below_conduction_bottom_eV": 0.26, "tensile_surface_stress_averaged_over_directions_N_per_m": 1.5, "outer_atoms_move_out_from_slab_middle_A": {"Ca": {"least": -0.25, "greatest": 0.03}}}, "ground_state": {"method": "r²SCAN+U", "program": "dft", "energy_above_hull_meV_per_atom": 4, "magnetic_order": "none"}, "notes_on_the_results": {"notes": ["The lowest of the face's empty states lies only 1.31 eV under the vacuum level, and so may reach well outside the face.", "The band edges in HSE06 rest on its gap for the crystal, of 3.03 eV. If this gap lies between the filled and the empty d levels of Ni, HSE06 may overstate it, since in pyrite it sets such levels over 1 eV farther apart than GW does (Zhang and Jiang, 2021, Front. Chem. 9, 747972).", "Another cut of this face, which the learned potential puts about as low or lower, wasn't calculated to the end or failed a check."]}, "run_times": {"this_property": ["The learned potential PET-OMat, first guess at the structure, which DFT may not use (22 atoms): 10 s on 4 vCPUs (AMD EPYC).", "The learned potential PET-OMat, screening and relaxations of candidate slabs, 4 runs: from 78 s (at most 128 atoms, 1 face) to 6.2 min (at most 128 atoms, 12 faces) on 16 vCPUs (AMD EPYC), summing to 14 min.", "r²SCAN+U relaxation in a fixed cell, 9 runs (cell with vacuum): from 25 s (66 atoms, 6 k-points, 5 steps) to 4.5 min (132 atoms, 16 k-points, 7 steps) on 16 vCPUs (AMD EPYC), summing to 12 min.", "r²SCAN+U single point, 16 runs: from 16 s (66 atoms, 4 k-points, cell with vacuum) to 5.3 min (132 atoms, 36 k-points, cell with vacuum) on 16 vCPUs (AMD EPYC), summing to 24 min.", "r²SCAN+U single point, 4 runs: from 13 s (22 atoms, 4×4×4 k-mesh) to 30 s (44 atoms, 4 k-points, cell with vacuum) on 4 vCPUs (AMD EPYC), summing to 85 s.", "r²SCAN+U single point with band energies, 4 runs (cell with vacuum): from 74 s (66 atoms, 16 k-points, bands at 20 k-points) to 6.2 min (132 atoms, 36 k-points, bands at 14 k-points) on 16 vCPUs (AMD EPYC), summing to 12 min.", "r²SCAN+U single point with band energies (22 atoms, 32 k-points, bands at 1 k-point): 10 s on 4 vCPUs (AMD EPYC).", "HSE06 single point, 5 runs: from 18 s (22 atoms, 32 k-points) to 10 min (88 atoms, 9 k-points, cell with vacuum) on 16 vCPUs (AMD EPYC), summing to 14 min.", "Together these used 20 vCPU-hours.", "These runs were for 5 cuts of its faces together."]}}